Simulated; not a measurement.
{"formula": "In2AlAsSe3", "space_group": "Cm", "property": "band gap", "method": {"name": "HSE06, without phonons or spin–orbit coupling, but for the values that name the coupling", "program": "dft", "known_error": "In our tests on 150 semiconductors to which it gave 1 to 4 eV, HSE06 missed the measured gap by 0.3 eV on average, and was up to about 1 eV too narrow in ionic ones."}, "notes": ["Coordinates of k are in the reciprocal axes of the conventional cell."], "structure": {"cell": {"a": 13.566, "b": 4.05, "c": 7.021, "beta": 99.1}, "sites": [["In", "2a", 0, 0, 0], ["In", "2a", 0.2593, 0, 0.727], ["Al", "2a", 0.4927, 0, 0.4939], ["As", "2a", 0.0625, 0, 0.6678], ["Se", "2a", 0.3204, 0, 0.4061], ["Se", "2a", 0.5778, 0, 0.211], ["Se", "2a", 0.8061, 0, 0.9679]], "relaxed_in": "r²SCAN+rVV10", "starting_structure": "a calculated one, made by putting other elements into a structure from the Materials Project or the Crystallography Open Database and relaxing it with the learned potential PET-OMat"}, "values": {"band_gap_eV": 1.37, "gap_type": "direct", "valence_top_at": "Γ", "conduction_bottom_at": "Γ", "least_direct_gap_eV": 1.37, "band_gap_with_spin_orbit_eV": 1.36}, "ground_state": {"method": "r²SCAN+rVV10", "program": "dft", "energy_above_hull_meV_per_atom": 34, "band_gap_eV": 0.91, "magnetic_order": "none"}, "notes_on_the_results": {"notes": ["The valence bands are as high at a point near k = (0.67, 0, −0.08), to within 0.01 eV.", "The gap with spin–orbit coupling is HSE06's, less the 0.01 eV that the coupling takes from the gap in r²SCAN on this structure."]}, "run_times": {"this_property": ["HSE06 single point with band energies (7 atoms, 80 k-points, bands at 1 k-point): 28 s on 16 vCPUs (Intel Xeon).", "r²SCAN single point, 2 runs (7 atoms): 17 s (225 k-points) and 18 s (60 k-points) on 4 vCPUs (Intel Xeon).", "r²SCAN single point with band energies (7 atoms, 128 k-points, bands at 181 k-points): 18 s on 16 vCPUs (Intel Xeon).", "r²SCAN single point with band energies (7 atoms, 128 k-points, bands at 15 k-points): 33 s on 4 vCPUs (Intel Xeon).", "r²SCAN+SOC single point with band energies (7 atoms, 80 k-points, with a search for the band edges over many further k-points): 33 s on 16 vCPUs (AMD EPYC).", "Together these used 26 vCPU-minutes.", "Of these, the runs added for a study of the band edges with spin–orbit coupling (methods run: r²SCAN, r²SCAN+SOC) used 18 vCPU-minutes.", "A calculation may also rest on runs that weren't added for it."]}}